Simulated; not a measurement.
{"formula": "CuIn4SnS8", "space_group": "R3m", "property": "electric field gradients and quadrupole couplings", "method": {"name": "r²SCAN", "program": "dft", "known_error": "In our tests on 74 crystals, 83 quadrupole couplings of various elements lay typically 10% from the measured ones, and within 25% four times in five, though small ones can be far off."}, "notes": ["The gradients are for atoms at rest. Vzz is the tensor's principal value of largest size. A coupling is the size of eQVzz/h, for the isotope's tabulated quadrupole moment Q (Stone, IAEA, INDC(NDS)-0833, 2021). A site's number counts its element's sites in the structure's order.", "Spin–orbit coupling is left out, which can move the gradients at and beside In and Sn. In our tests it moved some heavy elements' by next to nothing, and Bi's in Bi₂Se₃ by over half."], "structure": {"cell": {"a": 7.663, "c": 18.483}, "sites": [["Cu", "3a", 0, 0, 0], ["In", "3a", 0, 0, 0.244], ["In", "9b", 0.1741, 0.8259, 0.4536], ["Sn", "3a", 0, 0, 0.6282], ["S", "3a", 0, 0, 0.3802], ["S", "3a", 0, 0, 0.8696], ["S", "9b", 0.1664, 0.8336, 0.7075], ["S", "9b", 0.1773, 0.8227, 0.2016]], "relaxed_in": "r²SCAN", "starting_structure": "a calculated one from the Alexandria database"}, "values": {"sites": {"Cu": {"Vzz_1e21_V_per_m2": 0.11, "asymmetry": 0.0, "Vzz_axis": "along c (towards a neighbouring S)", "isotope": "63Cu", "quadrupole_coupling_size_MHz": 0.606, "highest_NQR_line_MHz": 0.303}, "In1": {"Vzz_1e21_V_per_m2": -0.19, "asymmetry": 0.0, "isotope": "115In", "quadrupole_coupling_size_MHz": 3.63, "highest_NQR_line_MHz": 0.605}, "In2": {"Vzz_1e21_V_per_m2": 0.83, "asymmetry": 0.23, "isotope": "115In", "quadrupole_coupling_size_MHz": 15.4, "highest_NQR_line_MHz": 2.56}, "Sn": {"Vzz_1e21_V_per_m2": -0.59, "asymmetry": 0.0}, "S1": {"Vzz_1e21_V_per_m2": 6.82, "asymmetry": 0.0, "isotope": "33S", "quadrupole_coupling_size_MHz": 11.4, "highest_NQR_line_MHz": 5.72}, "S2": {"Vzz_1e21_V_per_m2": 1.21, "asymmetry": 0.0, "isotope": "33S", "quadrupole_coupling_size_MHz": 2.03, "highest_NQR_line_MHz": 1.01}, "S3": {"Vzz_1e21_V_per_m2": 3.09, "asymmetry": 0.22, "isotope": "33S", "quadrupole_coupling_size_MHz": 5.18, "highest_NQR_line_MHz": 2.61}, "S4": {"Vzz_1e21_V_per_m2": 7.39, "asymmetry": 0.02, "isotope": "33S", "quadrupole_coupling_size_MHz": 12.4, "highest_NQR_line_MHz": 6.2}}}, "ground_state": {"method": "r²SCAN", "program": "dft", "energy_above_hull_meV_per_atom": 40, "magnetic_order": "none"}, "notes_on_the_results": {"notes": ["By Löwdin's projections, Cu's d orbitals hold 9.79 electrons, and dxy + dx²−y² − (dxz + dyz)/2 − dz² is 0.00, with z along the axis of Vzz. These counts move charge from anions to cations, so they compare only between sites with like neighbours, and to about 0.03 electron. A positive imbalance makes Vzz more positive, but uneven p orbitals, which aren't counted, often outweigh it.", "At In1, In2, Sn, S1, S2, S3 and S4, a coarser mesh of k-points may change the gradient by up to a quarter, or by 0.04 × 10²¹ V/m² where it is small."]}, "run_times": {"this_property": ["r²SCAN single point with electric field gradients, 2 runs (14 atoms): 11 s (7×7×7 k-mesh) and 20 s (676 k-points) on 16 vCPUs (AMD EPYC).", "r²SCAN single point (14 atoms, 7×7×7 k-mesh): 17 s on 16 vCPUs (AMD EPYC).", "Together these used 13 vCPU-minutes."]}}